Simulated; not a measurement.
{"formula": "La4Au3Ge", "space_group": "Pmm2", "property": "magnetic ground state among collinear orders", "method": {"name": "r²SCAN", "program": "dft", "known_error": "On metals with no moment on V to Ni or in an f shell in our tests, it told rightly whether a magnet has a net moment or is an antiferromagnet in 4 of 7, gave moments to 7 of 18 that have no magnetic order, and made weak magnets' moments several times too large. Its competing phases and elements may have used any of our builds. Put on one zero, their energies agreed within 0.13 meV per atom in nine of ten, but about one magnetic run in fifty ended in another state."}, "notes": ["The moments are spins alone, and a site's is that within a sphere whose radius is about 0.4 of its atom's shortest bond.", "A label such as La1 counts that element's sites, in the structure's order.", "The values with spin–orbit coupling rest on a further run, with no atom moved and the spins started along c. All the others leave it out.", "The polarisation is averaged over about 0.1 eV."], "caution": "Some of these results are doubtful; see the notes after them.", "values": {"magnetic_order": "ferromagnetic", "kind_of_order_is_decided_in_this_method": false, "net_moment_μB_per_formula_unit": 0.29, "magnetisation_T": 0.015, "site_moments_μB": {"La1": 0.05, "La4": 0.03}, "spin_polarisation_at_fermi_level_percent": 2, "with_spin_orbit": {"net_spin_moment_μB_per_formula_unit": 0.0}, "without_it_on_the_same_k_points": {"net_spin_moment_μB_per_formula_unit": 0.08}, "list_of_orders": [{"order": "parallel spins", "energy_meV_per_magnetic_atom": 0}, {"order": "no moments", "energy_meV_per_magnetic_atom": 0.8}]}, "structure": {"cell": {"a": 4.183, "b": 4.658, "c": 11.426}, "sites": [["La", "1a", 0, 0, 0], ["La", "1b", 0, 0.5, 0.2678], ["La", "1c", 0.5, 0, 0.5019], ["La", "1d", 0.5, 0.5, 0.7777], ["Au", "1a", 0, 0, 0.72], ["Au", "1b", 0, 0.5, 0.5491], ["Au", "1c", 0.5, 0, 0.222], ["Ge", "1d", 0.5, 0.5, 0.0519]], "relaxed_in": "r²SCAN", "starting_structure": "a calculated one from the Alexandria database"}, "ground_state": {"method": "r²SCAN", "program": "dft", "energy_above_hull_meV_per_atom": 32}, "notes_on_the_results": {"notes": ["By their coarse meshes of k-points, the list's energies can be several meV off.", "The magnetic order is undecided, since the lowest states are too close to rank with confidence. The values are for one of them. DFT often gives a metal weak moments that the real one lacks, so this one's may not be real.", "No state is clearly lower than this one, of those found from seven collinear starts. The list's distances and energies, per magnetic atom, are from rougher runs with fewer k-points, on the structure relaxed from parallel spins. With the full k-points, and relaxed only where that promised a gain, the best other state lies 1.3 meV per magnetic atom higher. One rougher run, whose opposed spins are slight within the atomic spheres, ended 1.1 meV per magnetic atom below parallel spins, and isn't counted among the other states. The atoms that count as magnetic here are half of the La.", "Its states at the Fermi level have no value with spin–orbit coupling, since the ground state and the further runs with it and without it don't all have the same net moment, which may or may not be the coupling's doing.", "The moments vanish in a run with spin–orbit coupling, so the magnetic order that is given may exist only without it."]}}